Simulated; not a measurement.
{"formula": "Ta2Se", "space_group": "C2/m", "property": "relaxed structure and formation energy", "method": {"name": "r²SCAN", "program": "dft", "known_error": "On compounds other than oxides and halides in our tests, it missed measured formation enthalpies by 0.06 eV per atom and volumes by 1.6% on average. Its competing phases and elements may have used one too. Put on one zero, their energies agreed within 0.13 meV per atom in nine of ten, but about one magnetic run in fifty ended in another state."}, "notes": ["A learned potential took the relaxation's first steps, and DFT finished it. No distortion of lower symmetry was looked for, except any that an order of spins or orbitals brings, so the crystal may be unstable against one.", "The values with spin–orbit coupling rest on a further run, with no atom moved. All the others leave it out.", "The hull is built from a list of measured and predicted phases of these elements, in the same method. Most of those were relaxed by a learned potential and then loosely by DFT, which in a few left the potential's cell as it was.", "In our tests the cohesive energies of 22 transition metals missed by 0.4 eV per atom on average, and a compound carries its elements' errors in proportion.", "The states at the Fermi level are averaged over about 0.1 eV.", "A label such as Ta1 counts that element's sites, in the structure's order.", "The formation energy is relative to bcc Ta and trigonal Se."], "structure": {"cell": {"a": 14.067, "b": 3.41, "c": 9.252, "beta": 91.91}, "sites": [["Ta", "4i", 0.0842, 0, 0.1437], ["Ta", "4i", 0.2452, 0, 0.8762], ["Ta", "4i", 0.2797, 0, 0.3764], ["Ta", "4i", 0.4145, 0, 0.0997], ["Se", "4i", 0.0768, 0, 0.6839], ["Se", "4i", 0.3636, 0, 0.6375]], "relaxed_in": "r²SCAN", "before_relaxation": {"source": "a calculated one from the Alexandria database", "space_group": "C2/m", "cell": {"a": 14.109, "b": 3.422, "c": 9.3, "beta": 91.83}, "sites": [["Ta", "4i", 0.0845, 0, 0.1434], ["Ta", "4i", 0.245, 0, 0.8765], ["Ta", "4i", 0.2805, 0, 0.3754], ["Ta", "4i", 0.4149, 0, 0.101], ["Se", "4i", 0.075, 0, 0.6814], ["Se", "4i", 0.3635, 0, 0.6366]]}}, "values": {"formation_energy_eV_per_atom": -0.484, "energy_above_hull_meV_per_atom": 47, "cohesive_energy_eV_per_atom": 6.63, "band_gap_eV": 0.0, "states_at_fermi_level_per_eV_per_atom": 0.5, "unenhanced_sommerfeld_coefficient_mJ_per_K2_per_mol_of_atoms": 1.17, "density_g_per_cm3": 13.2, "volume_Å3_per_atom": 18.48, "magnetic_order": "none", "formation_energy_with_spin_orbit_eV_per_atom": -0.49, "band_gap_with_spin_orbit_eV": 0.0, "states_at_fermi_level_with_spin_orbit_per_eV_per_atom": 0.46, "dimensions_of_bonding": 3, "is_polar": false, "nearest_neighbours_Å": {"Ta–Se": 2.63}, "neighbours": {"Ta1": "3 Se (2 at 2.73 and 1 at 2.81 Å) and 11 Ta (6 at 2.83 to 2.95 and 5 at 3.41 to 3.50 Å)", "Ta2": "2 Se at 2.81 and 2.92 Å and 12 Ta at 2.84 to 3.41 Å", "Ta3": "5 Se (2 at 2.64, 1 at 2.65 and 2 at 2.71 Å) and 8 Ta at 2.91 to 3.44 Å", "Ta4": "2 Se at 2.63 Å and 11 Ta at 2.83 to 3.41 Å", "Se1": "6 Ta at 2.63 to 2.92 Å", "Se2": "6 Ta at 2.64 to 2.81 Å"}, "lowest_mixture_of_other_formulas": [{"formula": "Ta3Se2", "space_group": "Aem2", "share_of_atoms": 0.556, "formation_energy_eV_per_atom": -0.63, "structure_is_by_analogy": true}, {"formula": "Ta3Se", "space_group": "P4/nmm", "share_of_atoms": 0.444, "formation_energy_eV_per_atom": -0.407, "structure_is_from": "our own calculations"}], "energy_above_that_mixture_meV_per_atom": 47}, "measured": ["Measured on Ta2Se (P4/nmm): Sommerfeld coefficient 4.13 mJ/(K² mol of atoms) (from the low-temperature heat capacity, on a polycrystal).", "Measured on Ta2Se (P4/nmm): band gap 0 eV (a metal, no gap).", "Measured on Ta2Se (P4/nmm): volume 18.67 Å³/atom (diffraction)."], "notes_on_the_results": {"notes": ["Through its 2 to 5 Se, each Ta shares edges with 1 to 8 Ta, and corners with 6 to 13 Ta (Ta–Se–Ta 61 to 141°).", "Another structure of this formula, a measured one (COD 1540056) in space group P4/nmm, lies 41 meV per atom below the crystal. That structure has a formation energy of −0.525 eV per atom and 19.5 Å³ per atom, and is listed with 6 atoms in its primitive cell. On its own mesh of k-points, that structure's gap is zero in r²SCAN.", "The relaxed crystal is itself among the listed phases, one built by analogy.", "No lower state came from starting with parallel spins."]}, "run_times": {"relaxation_and_ground_state": ["The learned potential PET-MAD, first guess at the structure, which DFT may not use (12 atoms): 16 s on 4 vCPUs (AMD EPYC).", "r²SCAN single point, 2 runs (12 atoms): 15 s (144 k-points, light settings) and 21 s (40 k-points, spin-polarised) on 4 vCPUs (AMD EPYC).", "r²SCAN single point, 3 runs (12 atoms): from 11 s (144 k-points, spin-polarised, light settings) to 15 s (432 k-points) on 16 vCPUs (AMD EPYC), summing to 37 s.", "r²SCAN relaxation (12 atoms, 180 k-points, 7 steps): 17 s on 16 vCPUs (AMD EPYC).", "r²SCAN single point with band energies (12 atoms, 225 k-points, bands at 264 k-points): 36 s on 16 vCPUs (AMD EPYC).", "r²SCAN single point with density of states (12 atoms, 80 k-points, 640-point k-mesh for the density of states): 15 s on 16 vCPUs (AMD EPYC).", "r²SCAN+SOC single point with density of states (12 atoms, 80 k-points, 640-point k-mesh for the density of states): 47 s on 16 vCPUs (AMD EPYC).", "Together these used 44 vCPU-minutes."]}}